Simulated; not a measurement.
{"series": "AlN with n Mg on cation sites and n Hf on cation sites, in a cell of 48 formula units, with the dopants in quasi-random arrangement 2, stress-free", "what_changes": "the number n", "about": "These values are gathered from the members' own records, and the series may have further members that aren't given here. A pair of members is compared in the methods that have both. The methods disagree on it if two put it in opposite orders, each by more than any stated margin, and it's otherwise too close to tell if one is within that margin. Signs are counted likewise. A percentage is null where the mean size is within the margin. Agreement between methods doesn't show that they're right.", "quantities": [{"quantity": "the rock salt phase's energy over the wurtzite phase's, in meV per formula unit", "methods_and_checks": ["DFT, from structures that the learned potential PET-MAD proposed. Each semilocal functional has its own relaxations, and any other method is a single point on those of r²SCAN+rVV10. Rock salt's cations are always quasi-random. The nearest checks against measurements follow, for r²SCAN+rVV10. The dopant's share past which rock salt is lower than wurtzite, against where it first appears in films: 33% off on 4 values (mark 25%). This missed our marks. It's 49% against 35 to 40% in AlScN, 37% against 58% in ZnMgO, and 19% against 30% in AlCrN."], "members": [{"member": "n = 0 (Al48N48)", "r²SCAN+rVV10": 300.9, "r²SCAN": 342.2, "PBEsol": 208.7, "LDA": 194.0, "HSE06": 290.4, "RPA@r²SCAN": 313.4}, {"member": "n = 6 (Al36Mg6Hf6N48)", "r²SCAN+rVV10": 197.1, "r²SCAN": 240.5, "PBEsol": 118.2, "LDA": 103.8, "HSE06": 196.8}, {"member": "n = 12 (Al24Mg12Hf12N48)", "r²SCAN+rVV10": 11.2, "r²SCAN": 56.7, "PBEsol": -43.3, "LDA": -62.5, "HSE06": 23.7}], "agreement": {"margin": 2.0, "all methods": {"on_each_member's_sign": {"agree": 2, "disagree": 1}, "on_each_pair's_order": {"agree": 3, "disagree": 0}}, "r²SCAN against r²SCAN+rVV10": {"on_each_member's_sign": {"agree": 3, "disagree": 0}, "on_each_pair's_order": {"agree": 3, "disagree": 0}, "mean_difference": 43.4, "mean_absolute_difference_as_percent_of_the_mean_size": 25.6, "mean_absolute_difference_in_changes_between_members_as_percent_of_their_mean_size": 1.4}, "PBEsol against r²SCAN+rVV10": {"on_each_member's_sign": {"agree": 2, "disagree": 1}, "on_each_pair's_order": {"agree": 3, "disagree": 0}, "mean_difference": -75.2, "mean_absolute_difference_as_percent_of_the_mean_size": 44.3, "mean_absolute_difference_in_changes_between_members_as_percent_of_their_mean_size": 13.0}, "LDA against r²SCAN+rVV10": {"on_each_member's_sign": {"agree": 2, "disagree": 1}, "on_each_pair's_order": {"agree": 3, "disagree": 0}, "mean_difference": -91.3, "mean_absolute_difference_as_percent_of_the_mean_size": 53.8, "mean_absolute_difference_in_changes_between_members_as_percent_of_their_mean_size": 11.5}, "HSE06 against r²SCAN+rVV10": {"on_each_member's_sign": {"agree": 3, "disagree": 0}, "on_each_pair's_order": {"agree": 3, "disagree": 0}, "mean_difference": 0.567, "mean_absolute_difference_as_percent_of_the_mean_size": 4.6, "mean_absolute_difference_in_changes_between_members_as_percent_of_their_mean_size": 7.9}}}, {"quantity": "the wurtzite phase's gap, in eV", "methods_and_checks": ["DFT, from structures that the learned potential PET-MAD proposed. Each semilocal functional has its own relaxations, and any other method is a single point on those of r²SCAN+rVV10. The gap counts a defect's level. The nearest checks against measurements follow. The HSE06 gap, against AlScN, AlBN, AlYN and ZnMgO films: 12% off on 13 values (mark 10%); the changes are 39% off; 7 of 8 go the right way. This missed our marks."], "members": [{"member": "n = 0 (Al48N48)", "r²SCAN+rVV10": 4.89, "r²SCAN": 4.9, "PBEsol": 4.11, "LDA": 4.42, "HSE06": 5.63, "G₀W₀@r²SCAN": 6.42}, {"member": "n = 6 (Al36Mg6Hf6N48)", "r²SCAN+rVV10": 3.25, "r²SCAN": 3.27, "PBEsol": 2.8, "LDA": 2.78, "HSE06": 4.08}, {"member": "n = 12 (Al24Mg12Hf12N48)", "r²SCAN+rVV10": 2.24, "r²SCAN": 2.27, "PBEsol": 1.85, "LDA": 1.76, "HSE06": 2.98}], "agreement": {"margin": 0.03, "all methods": {"on_each_member's_sign": {"agree": 3, "disagree": 0}, "on_each_pair's_order": {"agree": 3, "disagree": 0}}, "r²SCAN against r²SCAN+rVV10": {"on_each_member's_sign": {"agree": 3, "disagree": 0}, "on_each_pair's_order": {"agree": 3, "disagree": 0}, "mean_difference": 0.02, "mean_absolute_difference_as_percent_of_the_mean_size": 0.6, "mean_absolute_difference_in_changes_between_members_as_percent_of_their_mean_size": 0.8}, "PBEsol against r²SCAN+rVV10": {"on_each_member's_sign": {"agree": 3, "disagree": 0}, "on_each_pair's_order": {"agree": 3, "disagree": 0}, "mean_difference": -0.54, "mean_absolute_difference_as_percent_of_the_mean_size": 15.6, "mean_absolute_difference_in_changes_between_members_as_percent_of_their_mean_size": 14.7}, "LDA against r²SCAN+rVV10": {"on_each_member's_sign": {"agree": 3, "disagree": 0}, "on_each_pair's_order": {"agree": 3, "disagree": 0}, "mean_difference": -0.473, "mean_absolute_difference_as_percent_of_the_mean_size": 13.7, "mean_absolute_difference_in_changes_between_members_as_percent_of_their_mean_size": 0.4}, "HSE06 against r²SCAN+rVV10": {"on_each_member's_sign": {"agree": 3, "disagree": 0}, "on_each_pair's_order": {"agree": 3, "disagree": 0}, "mean_difference": 0.77, "mean_absolute_difference_as_percent_of_the_mean_size": 22.3, "mean_absolute_difference_in_changes_between_members_as_percent_of_their_mean_size": 3.4}}}, {"quantity": "the barrier to uniform reversal by the layered hexagonal structure, in meV per formula unit", "methods_and_checks": ["DFT, from structures that the learned potential PET-MAD proposed. Each semilocal functional has its own relaxations, and any other method is a single point on those of r²SCAN+rVV10. A barrier is its top over the starting state, so it leaves out the larger climb from any lower structure on the way. Barriers have no measured values. The nearest checks against measurements follow, for r²SCAN+rVV10. The steepest slope of a uniform reversal's energy against its polarisation, in stress-free cells, against alloy films' coercive fields: 4.0 times as large on 9 values (mark 50%). This missed our marks. In clamped AlScN it's 6 times. Films switch by nuclei and moving walls. That slope's relative changes, against those of coercive fields: the changes are 39% off; 12 of 14 go the right way. This met our marks."], "members": [{"member": "n = 0 (Al48N48)", "r²SCAN+rVV10": 226.2, "r²SCAN": 234.8, "PBEsol": 194.5, "LDA": 194.1, "HSE06": 223.6, "RPA@r²SCAN": 243.0}, {"member": "n = 6 (Al36Mg6Hf6N48)", "r²SCAN+rVV10": 126.1, "r²SCAN": 135.0, "PBEsol": 98.4, "LDA": 94.8, "HSE06": 124.2}, {"member": "n = 12 (Al24Mg12Hf12N48)", "r²SCAN+rVV10": 37.4, "r²SCAN": 45.2, "PBEsol": 20.0, "LDA": 15.6, "HSE06": 37.8}], "agreement": {"margin": 2.0, "all methods": {"on_each_member's_sign": {"agree": 3, "disagree": 0}, "on_each_pair's_order": {"agree": 3, "disagree": 0}}, "r²SCAN against r²SCAN+rVV10": {"on_each_member's_sign": {"agree": 3, "disagree": 0}, "on_each_pair's_order": {"agree": 3, "disagree": 0}, "mean_difference": 8.43, "mean_absolute_difference_as_percent_of_the_mean_size": 6.5, "mean_absolute_difference_in_changes_between_members_as_percent_of_their_mean_size": 0.6}, "PBEsol against r²SCAN+rVV10": {"on_each_member's_sign": {"agree": 3, "disagree": 0}, "on_each_pair's_order": {"agree": 3, "disagree": 0}, "mean_difference": -25.6, "mean_absolute_difference_as_percent_of_the_mean_size": 19.7, "mean_absolute_difference_in_changes_between_members_as_percent_of_their_mean_size": 7.6}, "LDA against r²SCAN+rVV10": {"on_each_member's_sign": {"agree": 3, "disagree": 0}, "on_each_pair's_order": {"agree": 3, "disagree": 0}, "mean_difference": -28.4, "mean_absolute_difference_as_percent_of_the_mean_size": 21.9, "mean_absolute_difference_in_changes_between_members_as_percent_of_their_mean_size": 5.5}, "HSE06 against r²SCAN+rVV10": {"on_each_member's_sign": {"agree": 3, "disagree": 0}, "on_each_pair's_order": {"agree": 3, "disagree": 0}, "mean_difference": -1.37, "mean_absolute_difference_as_percent_of_the_mean_size": 1.3, "mean_absolute_difference_in_changes_between_members_as_percent_of_their_mean_size": 1.6}}}, {"quantity": "the barrier on the lowest free path found, in meV per formula unit", "methods_and_checks": ["DFT, from structures that the learned potential PET-MAD proposed. Each semilocal functional has its own relaxations, and any other method is a single point on those of r²SCAN+rVV10. A barrier is its top over the starting state, so it leaves out the larger climb from any lower structure on the way. On a free path the rows of atoms needn't reverse in step, so its barrier depends on the cell's size. The main method is r²SCAN+rVV10. The other methods have only the saddle that is highest in the main one. Barriers have no measured values. The nearest checks against measurements follow, for r²SCAN+rVV10. The steepest slope of a uniform reversal's energy against its polarisation, in stress-free cells, against alloy films' coercive fields: 4.0 times as large on 9 values (mark 50%). This missed our marks. In clamped AlScN it's 6 times. Films switch by nuclei and moving walls. That slope's relative changes, against those of coercive fields: the changes are 39% off; 12 of 14 go the right way. This met our marks."], "members": [{"member": "n = 0 (Al48N48)", "r²SCAN+rVV10": 95.0, "r²SCAN": 91.4, "PBEsol": 92.5, "LDA": 96.0, "HSE06": 92.0}, {"member": "n = 6 (Al36Mg6Hf6N48)", "r²SCAN+rVV10": 72.1, "r²SCAN": 70.2, "PBEsol": 68.5, "LDA": 70.4, "HSE06": 68.3}, {"member": "n = 12 (Al24Mg12Hf12N48)", "note": "Its own record lists a doubt. In PBEsol and LDA no saddle was found near the free path's top, so it has no value there.", "r²SCAN+rVV10": 22.9, "r²SCAN": 30.9, "HSE06": 22.9}], "agreement": {"margin": 2.0, "all methods": {"on_each_member's_sign": {"agree": 3, "disagree": 0}, "on_each_pair's_order": {"agree": 3, "disagree": 0}}, "r²SCAN against r²SCAN+rVV10": {"on_each_member's_sign": {"agree": 3, "disagree": 0}, "on_each_pair's_order": {"agree": 3, "disagree": 0}, "mean_difference": 0.833, "mean_absolute_difference_as_percent_of_the_mean_size": 7.1, "mean_absolute_difference_in_changes_between_members_as_percent_of_their_mean_size": 16.1}, "HSE06 against r²SCAN+rVV10": {"on_each_member's_sign": {"agree": 3, "disagree": 0}, "on_each_pair's_order": {"agree": 3, "disagree": 0}, "mean_difference": -2.27, "mean_absolute_difference_as_percent_of_the_mean_size": 3.6, "mean_absolute_difference_in_changes_between_members_as_percent_of_their_mean_size": 5.3}, "PBEsol against r²SCAN+rVV10": {"on_each_member's_sign": {"agree": 2, "disagree": 0}, "on_each_pair's_order": {"agree": 1, "disagree": 0}, "mean_difference": -3.05, "mean_absolute_difference_as_percent_of_the_mean_size": 3.7, "mean_absolute_difference_in_changes_between_members_as_percent_of_their_mean_size": 4.8}, "LDA against r²SCAN+rVV10": {"on_each_member's_sign": {"agree": 2, "disagree": 0}, "on_each_pair's_order": {"agree": 1, "disagree": 0}, "mean_difference": -0.35, "mean_absolute_difference_as_percent_of_the_mean_size": 1.6, "mean_absolute_difference_in_changes_between_members_as_percent_of_their_mean_size": 11.8}}}, {"quantity": "the polarisation that reverses by the layered hexagonal structure, in μC/cm²", "methods_and_checks": ["DFT, from structures that the learned potential PET-MAD proposed. Each semilocal functional has its own relaxations, and any other method is a single point on those of r²SCAN+rVV10. The nearest checks against measurements follow, for r²SCAN+rVV10. The polarisation, against the remanent one of AlScN, AlBN, AlYN, AlGdN, GaScN and ZnMgO films: 7% off on 15 values (mark 10%); the changes are 37% off; 6 of 6 go the right way. This met our marks."], "members": [{"member": "n = 0 (Al48N48)", "r²SCAN+rVV10": 135.0, "r²SCAN": 134.7, "PBEsol": 133.8, "LDA": 136.0}, {"member": "n = 6 (Al36Mg6Hf6N48)", "r²SCAN+rVV10": 119.8, "r²SCAN": 119.9, "PBEsol": 118.6, "LDA": 120.1}, {"member": "n = 12 (Al24Mg12Hf12N48)", "r²SCAN+rVV10": 95.9, "r²SCAN": 98.4, "PBEsol": 90.4, "LDA": 87.7}], "agreement": {"margin": 0.3, "all methods": {"on_each_member's_sign": {"agree": 3, "disagree": 0}, "on_each_pair's_order": {"agree": 3, "disagree": 0}}, "r²SCAN against r²SCAN+rVV10": {"on_each_member's_sign": {"agree": 3, "disagree": 0}, "on_each_pair's_order": {"agree": 3, "disagree": 0}, "mean_difference": 0.767, "mean_absolute_difference_as_percent_of_the_mean_size": 0.8, "mean_absolute_difference_in_changes_between_members_as_percent_of_their_mean_size": 7.2}, "PBEsol against r²SCAN+rVV10": {"on_each_member's_sign": {"agree": 3, "disagree": 0}, "on_each_pair's_order": {"agree": 3, "disagree": 0}, "mean_difference": -2.63, "mean_absolute_difference_as_percent_of_the_mean_size": 2.3, "mean_absolute_difference_in_changes_between_members_as_percent_of_their_mean_size": 11.0}, "LDA against r²SCAN+rVV10": {"on_each_member's_sign": {"agree": 3, "disagree": 0}, "on_each_pair's_order": {"agree": 3, "disagree": 0}, "mean_difference": -2.3, "mean_absolute_difference_as_percent_of_the_mean_size": 2.7, "mean_absolute_difference_in_changes_between_members_as_percent_of_their_mean_size": 23.5}}}]}